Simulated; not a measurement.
{"formula": "Ag4Al5", "space_group": "C2/m", "property": "optical response and colour of a metal", "method": {"name": "r²SCAN", "program": "dft", "known_error": "In our tests on 21 metals, its reflectance near 633 nm missed the measured one by 4 percentage points in the median, but by 19 to 28 in copper, TiN and AuAl₂, and in an earlier test by 38 in VN."}, "notes": ["The spectrum is that of independent particles, without local fields or spin–orbit coupling. The free electrons' damping isn't calculated, but taken as 0.1 eV. The transitions between bands are smeared by 0.1 eV, and their lifetimes, which would smooth peaks and dips, are left out.", "A reflectance is a flat surface's at normal incidence, and the colour is that of its mirror reflection in daylight. They and ε are means over polarisations. The film is free-standing and has that mean ε, and the sunlight is AM1.5G. The sphere is far smaller than the wavelength, and a value for a range is a mean over photon energy.", "r²SCAN puts the filled d bands of Ag too high, so any transitions from them begin too low, in a true metal by some tenths of an eV.", "The lowest plasmon is taken as the first energy at which ε₁ rises through zero with an ε₂ under 2, or under 5 if that zero is sharp. The strongest peak of energy loss can lie far higher. Over 8 eV ε₁ often grazes zero, so the plasmon can be many eV wide, and another zero could have counted. Its energy hasn't been tested against measurement."], "caution": "The crystal's structure or ground state is in some doubt; see the notes after the results.", "structure": {"cell": {"a": 9.371, "b": 2.95, "c": 11.446, "beta": 110.52}, "sites": [["Ag", "4i", 0.1074, 0, 0.438], ["Ag", "4i", 0.2204, 0, 0.8827], ["Al", "2a", 0, 0, 0], ["Al", "4i", 0.3327, 0, 0.3383], ["Al", "4i", 0.4453, 0, 0.7793]], "relaxed_in": "r²SCAN", "starting_structure": "a calculated one from the Alexandria database"}, "values": {"unscreened_plasma_energy_of_free_electrons_eV": 6.85, "least_unscreened_plasma_energy_over_polarisations_eV": 6.11, "polarisation_of_plasmon_and_onset": "in the direction in which the crystal conducts best", "lowest_plasmon_eV": 13.05, "interband_onset_eV": null, "reflectance_percent": {"450 nm": 70, "550 nm": 78, "633 nm": 81, "650 nm": 82}, "permittivity_at_633_nm": {"ε1": -25, "ε2": 17}, "interband_ε2": {"0.5 eV": 162, "0.75 eV": 96, "1 eV": 59, "1.25 eV": 37, "1.5 eV": 26, "2 eV": 16, "3 eV": 11, "5 eV": 3.1}, "plasmonic_quality_−ε1/ε2_at_633_nm": 1.4, "colour_CIELAB": {"L*": 91, "a*": 0, "b*": 6, "C*": 6}, "sunlight_absorbed_by_an_opaque_piece_percent": 19, "daylight_through_a_10_nm_film_percent": 22, "width_of_hyperbolic_range_eV": 0.0, "absorption_of_a_small_sphere_in_water_um2_per_um3": {"400 to 700 nm": 12, "700 to 1350 nm": 1.8}, "mean_interband_ε2_from_800_to_2500_nm": 69}, "ground_state": {"method": "r²SCAN", "program": "dft", "energy_above_hull_meV_per_atom": 53, "magnetic_order": "none"}, "notes_on_the_results": {"notes": ["The free electrons' plasma energy is 6.85 eV (7.4 along b, 6.9 at 40° from a and 6.1 at 20° from c). The plasmon is given for light polarised in the direction in which the crystal conducts best. With the transitions between bands, the lowest plasmon lies at 13.05 eV, where that polarisation's ε₁ rises through zero and ε₂, with the free electrons' part, is 1.0.", "For light polarised in the direction in which the crystal conducts best, the ε₂ of the transitions between bands is already over 1 at 0.3 eV, the lowest energy that is looked at, so no onset is given. A clear window, in which it stays under 1 just above the plasmon, is looked for only where the plasmon lies under 5 eV.", "At 633 nm, by axis, ε is −28 + 16i at 47° from a, −25 + 12i along b and −20 + 25i at 26° from c. Depending on the polarisation, the reflectance runs from 75 to 85%, a contrast of 10 points.", "The absorption of a small sphere of it in water has no strong, clear peak between 0.5 and 5 eV, but rises to 156 μm² per μm³ by 5 eV. The sphere's plasmon needs ε₁ near −3.5 and a small ε₂.", "The remaining notes are on the crystal's structure and ground state.", "Another structure of this formula, one from Alexandria in space group P-1, lies 15 meV per atom below the crystal."]}, "run_times": {"this_property": ["r²SCAN single point with independent-particle optics (9 atoms, 432 k-points, 92 bands, k·p interpolation between the k-points): 1.8 min on 4 vCPUs (Intel Xeon)."]}}